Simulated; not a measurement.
{"formula": "Li2CrUS4", "space_group": "P2/m", "property": "magnetic ground state among collinear orders", "method": {"name": "r²SCAN", "program": "dft", "known_error": "On compounds of Ce, Yb and the actinides in our tests, it told rightly whether a magnet has a net moment or is an antiferromagnet in 29 of 41, and gave moments to 30 of 43 that have no magnetic order. Its competing phases and elements may have used any of our builds. Put on one zero, their energies agreed within 0.13 meV per atom in nine of ten, but about one magnetic run in fifty ended in another state."}, "notes": ["The moments are spins alone, and a site's is that within a sphere whose radius is about 0.4 of its atom's shortest bond.", "A label such as S1 counts that element's sites, in the structure's order.", "The values with spin–orbit coupling rest on a further run, with no atom moved and the spins started along c. All the others leave it out. A small change in an actinide's spin doesn't show that the coupling matters little.", "The polarisation is averaged over about 0.1 eV.", "A partly filled 5f shell has several states in r²SCAN, and a calculation can end in one that is up to 0.1 eV per atom above the lowest, with another gap and another ranking of the magnetic orders.", "The moments on uranium are the spins alone, without the orbital moment, which opposes the spin and is usually as large or larger. The real moments on uranium, and their order, may be quite different, or they may vanish.", "Without a U, r²SCAN can turn an insulating sulfide or selenide with moments into a metal, as r²SCAN did GaV₄S₈ in our tests, though most such metals had no gap in HSE06 either.", "r²SCAN can give a metal moments that are too large, or that the real one lacks, and can choose the wrong order."], "caution": "Some of these results are doubtful; see the notes after them.", "values": {"magnetic_order": "ferromagnetic", "kind_of_order_is_decided_in_this_method": false, "net_moment_μB_per_formula_unit": 6.0, "magnetisation_T": 0.47, "site_moments_μB": {"Cr": 3.38, "U": 2.04, "S1": -0.07, "S2": -0.05}, "spin_polarisation_at_fermi_level_percent": 100, "whole_band_gap_of_the_insulating_spin_eV": 2.8, "with_spin_orbit": {"sizes_of_spin_moments_μB": {"Cr": 3.39, "U": 1.93}, "net_spin_moment_μB_per_formula_unit": 5.9}, "without_it_on_the_same_k_points": {"sizes_of_spin_moments_μB": {"Cr": 3.38, "U": 2.04}, "net_spin_moment_μB_per_formula_unit": 6.0}, "list_of_orders": [{"order": "parallel spins", "energy_meV_per_magnetic_atom": 0}, {"order": "spins opposed in none of the Cr–U pairs at 3.73 Å, all at 6.53 Å and all of the Cr–Cr pairs at 6.56 Å", "energy_meV_per_magnetic_atom": 3.9}, {"order": "spins opposed in 1/4 of the Cr–U pairs at 3.73 Å, 1/4 at 6.53 Å and none of the Cr–Cr pairs at 6.56 Å", "energy_meV_per_magnetic_atom": 34}, {"order": "Cr opposed to U (spins opposed in all of the Cr–U pairs at 3.73 Å, all at 6.53 Å and none of the Cr–Cr pairs at 6.56 Å)", "energy_meV_per_magnetic_atom": 60}]}, "structure": {"cell": {"a": 6.444, "b": 3.774, "c": 6.565, "beta": 109.92}, "sites": [["Li", "1a", 0, 0, 0], ["Li", "1e", 0.5, 0.5, 0], ["Cr", "1f", 0, 0.5, 0.5], ["U", "1g", 0.5, 0, 0.5], ["S", "2m", 0.2216, 0, 0.7279], ["S", "2n", 0.249, 0.5, 0.2383]], "relaxed_in": "r²SCAN", "starting_structure": "a calculated one from the Alexandria database"}, "ground_state": {"method": "r²SCAN", "program": "dft", "energy_above_hull_meV_per_atom": 62}, "notes_on_the_results": {"notes": ["By their coarse meshes of k-points, the list's energies can be several meV off.", "The magnetic order is undecided, since the lowest states are too close to rank with confidence. One of them has opposed spins and no net moment, and the values are for another.", "This is the lowest state found from 11 collinear starts. The list's distances and energies, per Cr or U atom, are from rougher runs with fewer k-points, on the structure relaxed from parallel spins. With the full k-points, and relaxed only where that promised a gain, the best other state lies 3.7 meV per Cr or U atom higher. The list leaves out further states, from +35 up.", "It is a half-metal, with its gap in the minority spin. r²SCAN puts the filled 5f levels of uranium too high and the empty ones too low, which can close a gap, and then makes its magnetic order and spin polarisation unreliable.", "Spin–orbit coupling takes the ground state's density of states at the Fermi level from 0.24 to 0.09 per eV per atom."]}}